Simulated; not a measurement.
{"formula": "CaZnF4", "space_group": "I4_1/amd", "property": "relaxed structure and formation energy", "method": {"name": "r²SCAN", "program": "dft", "known_error": "On oxides and halides in our tests, it missed measured formation enthalpies by 0.07 eV per atom and volumes by 1% on average. Its competing phases and elements may have used any of our builds. Put on one zero, their energies agreed within 0.13 meV per atom in nine of ten, but about one magnetic run in fifty ended in another state."}, "notes": ["A learned potential took the relaxation's first steps, and DFT finished it. No distortion of lower symmetry was looked for, except any that an order of spins or orbitals brings, so the crystal may be unstable against one.", "The hull is built from a list of measured and predicted phases of these elements, in the same method. Most of those were relaxed by a learned potential and then loosely by DFT, which in a few left the potential's cell as it was.", "The formation energy is relative to fcc Ca, hcp Zn and F₂ molecules.", "The gap of a halide in r²SCAN is typically 25 to 35% too narrow, by our tests."], "structure": {"origin_choice": 2, "cell": {"a": 7.161, "c": 6.854}, "sites": [["Ca", "4a", 0, 0.75, 0.125], ["Zn", "4b", 0, 0.25, 0.375], ["F", "16h", 0, 0.0639, 0.1788]], "relaxed_in": "r²SCAN", "before_relaxation": {"source": "a calculated one from the Alexandria database", "space_group": "I4_1/amd", "origin_choice": 2, "cell": {"a": 7.262, "c": 6.975}, "sites": [["Ca", "4a", 0, 0.75, 0.125], ["Zn", "4b", 0, 0.25, 0.375], ["F", "16h", 0, 0.0637, 0.1783]]}}, "values": {"formation_energy_eV_per_atom": -3.339, "energy_above_hull_meV_per_atom": 79, "cohesive_energy_eV_per_atom": 4.52, "band_gap_eV": 5.6, "gap_is_direct": true, "least_direct_gap_eV": 5.6, "density_g_per_cm3": 3.43, "volume_Å3_per_atom": 14.64, "magnetic_order": "none", "dimensions_of_bonding": 3, "is_polar": false, "nearest_neighbours_Å": {"Zn–F": 1.89, "Ca–F": 2.28}, "neighbours": {"Ca": "8 F (4 at 2.28 and 4 at 2.47 Å)", "Zn": "4 F at 1.89 Å [ZnF₄, with angles of 89 and 120°]", "F": "1 Zn at 1.89 Å and 2 Ca at 2.28 and 2.47 Å"}, "shortest_distances_of_other_pairs_Å": {"Ca–Zn": 3.43, "Ca–Ca": 3.97, "Zn–Zn": 3.97}, "lowest_mixture_of_other_formulas": [{"formula": "CaF2", "space_group": "Fm-3m", "share_of_atoms": 0.5, "formation_energy_eV_per_atom": -4.245, "structure_is_from": "the Materials Project"}, {"formula": "ZnF2", "space_group": "P4_2/mnm", "share_of_atoms": 0.5, "formation_energy_eV_per_atom": -2.591, "structure_is_from": "the Materials Project"}], "energy_above_that_mixture_meV_per_atom": 79}, "measured": ["Measured on CaZnF4 (I41/a): volume 13.00 Å³/atom (diffraction)."], "notes_on_the_results": {"notes": ["Through its 8 F, Ca shares edges with 4 Ca and 2 Zn, and corners with 4 Zn. Through its 4 F, Zn shares edges with 2 Ca, and corners with 4 Ca.", "Another structure of this formula, a measured one (COD 1529060) in space group I4_1/a, lies 66 meV per atom below the crystal. That structure has a formation energy of −3.405 eV per atom and 12.7 Å³ per atom, and is listed with 12 atoms in its primitive cell. On its own mesh of k-points, that structure's gap is 6.0 eV in r²SCAN.", "No moments survive from a start with parallel spins.", "The band gap is direct, at Γ. The valence bands are as high at a point near k = (0.1, 0, 0.19), to within 0.01 eV. Here k is in the reciprocal axes of the conventional cell."]}, "run_times": {"relaxation_and_ground_state": ["The learned potential PET-MAD, first guess at the structure, which DFT may not use (12 atoms): 11 s on 4 vCPUs (Intel Xeon).", "r²SCAN single point, 2 runs (12 atoms): 8 s (4×4×4 k-mesh, spin-polarised) and 11 s (6×6×6 k-mesh) on 4 vCPUs (AMD EPYC).", "r²SCAN relaxation (12 atoms, 4×4×4 k-mesh, 5 steps): 10 s on 4 vCPUs (AMD EPYC).", "r²SCAN single point with band energies, 2 runs (12 atoms, 4×4×4 k-mesh): 8 s (bands at 15 k-points) and 14 s (bands at 61 k-points) on 4 vCPUs (AMD EPYC).", "Together these used 4.1 vCPU-minutes."]}}